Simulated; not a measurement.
{"formula": "BaNiP", "space_group": "Cmce", "property": "optical response and colour of a metal", "method": {"name": "r²SCAN", "program": "dft", "known_error": "In our tests on 21 metals, its reflectance near 633 nm missed the measured one by 4 percentage points in the median, but by 19 to 28 in copper, TiN and AuAl₂, and in an earlier test by 38 in VN."}, "notes": ["The spectrum is that of independent particles, without local fields or spin–orbit coupling. The free electrons' damping isn't calculated, but taken as 0.1 eV. The transitions between bands are smeared by 0.1 eV, and their lifetimes, which would smooth peaks and dips, are left out.", "A reflectance is a flat surface's at normal incidence, and the colour is that of its mirror reflection in daylight. They and ε are means over polarisations. The film is free-standing and has that mean ε, and the sunlight is AM1.5G. The sphere is far smaller than the wavelength, and a value for a range is a mean over photon energy. The dip is the lowest clear local minimum from 390 to 750 nm, and its place is only rough."], "caution": "Some of these results are doubtful; see the notes after them.", "structure": {"cell": {"a": 9.847, "b": 7.407, "c": 7.396}, "sites": [["Ba", "8d", 0.189, 0, 0], ["Ni", "8f", 0, 0.1173, 0.3814], ["P", "8f", 0, 0.1751, 0.6737]], "relaxed_in": "r²SCAN", "starting_structure": "a guess, made by putting other elements into another crystal's structure, and relaxing or resizing it with learned potentials"}, "values": {"unscreened_plasma_energy_of_free_electrons_eV": null, "polarisation_of_plasmon_and_onset": "none, as they are those of the mean ε", "lowest_plasmon_eV": null, "interband_onset_eV": null, "reflectance_percent": {"450 nm": 35, "550 nm": 40, "633 nm": 47, "650 nm": 47}, "permittivity_at_633_nm": {"ε1": 2.3, "ε2": 9.6}, "dip_in_reflectance": {"wavelength_nm": 510, "reflectance_percent": 32}, "interband_ε2": {"0.5 eV": 14, "0.75 eV": 18, "1 eV": 28, "1.25 eV": 28, "1.5 eV": 20, "2 eV": 9.4, "3 eV": 8.4, "5 eV": 6.3}, "colour_CIELAB": {"L*": 69, "a*": 7, "b*": 7, "C*": 10}, "sunlight_absorbed_by_an_opaque_piece_percent": 55, "daylight_through_a_10_nm_film_percent": 45, "width_of_hyperbolic_range_eV": 0.0, "absorption_of_a_small_sphere_in_water_um2_per_um3": {"400 to 700 nm": 20, "700 to 1350 nm": 4.3}, "mean_interband_ε2_from_800_to_2500_nm": 23}, "ground_state": {"method": "r²SCAN", "program": "dft", "energy_above_hull_meV_per_atom": 0, "magnetic_order": "none"}, "notes_on_the_results": {"notes": ["In this method it is a semimetal, whose few free carriers depend on how the Fermi level is smeared. Their plasma energy comes out about 0.4 eV (0.2 along a, 0.6 along b and 0.3 along c), which is too rough to count as a value, and the plasmon gets none either.", "Up to 8 eV, the mean ε₂ of the transitions between bands has local peaks of 29 at 1.2 eV and 6.8 at 5.4 eV. It is already over 1 at 0.3 eV, the lowest energy that is looked at, so no onset is given.", "At 633 nm, by axis, ε is 14 + 6.2i along a, −3.6 + 11i along b and −3.8 + 11i along c. Depending on the polarisation, it reflects 36% along a, 52% along b and 52% along c, a contrast of 16 points.", "Between 0.5 and 5 eV, a small sphere of it in water absorbs with its most prominent peak at 2.31 eV, where its cross-section for each volume is 23 μm² per μm³ and ε is −0.28 + 6.9i for the polarisation that absorbs most. By 5 eV that cross-section has risen further, to 49. The sphere's plasmon needs ε₁ near −3.5 and a small ε₂.", "From 1.35 eV to 2.33 eV, ε₁ is negative for one polarisation and positive for another, and that is the widest of several such stretches. But to count as hyperbolic it has to be larger in size than ε₂ in both, and no such range is 0.05 eV wide. Within that stretch it comes nearest at 1.64 eV, where ε is 11 + 1.9i along a, −9.1 + 18i along b and −11 + 17i along c.", "The remaining notes are on the crystal's structure and ground state.", "The ground state's bands, in r²SCAN, touch or overlap only slightly, and that functional can close a real gap."]}, "run_times": {"this_property": ["r²SCAN single point with independent-particle optics (12 atoms, 240 k-points, 116 empty bands, k·p interpolation between the k-points): 58 min on 4 vCPUs (AMD EPYC)."]}}